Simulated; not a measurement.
{"formula": "FeGa3", "space_group": "P4_2/mnm", "property": "sound speeds, the Debye temperature, and rough estimates of the thermal conductivity", "method": {"name": "Christoffel's equation for sound, starting from the crystal as relaxed in revPBE", "program": "dft", "run_in": "revPBE", "by_quantity": ["Debye temperature, longitudinal speed of sound, transverse speed of sound: revPBE, from the elastic constants"], "in_general": "The elastic constants, from strained cells in the ground state's own method, give the speeds and the Debye temperature. Cahill's model gives the conductivity of a glass, and Slack's formula a rough one for the crystal, with no scattering calculated and the anharmonicity guessed from Poisson's ratio. In our test on 51 measured crystals, with r²SCAN's elastic constants, Slack's was typically off by a factor of 2.6, either way. The ground state's own program gives the stresses. Our own scripts fit the elastic constants to them, and apply the published formulas."}, "structure": {"cell": {"a": 6.305, "c": 6.62}, "sites": [["Fe", "4f", 0.1567, 0.1567, 0], ["Ga", "4c", 0, 0.5, 0], ["Ga", "8j", 0.3441, 0.3441, 0.2632]], "relaxed_in": "revPBE", "starting_structure": "a measured one from the Crystallography Open Database"}, "values": {"longitudinal_sound_speed_of_a_polycrystal_in_km/s": 5.22, "shear_sound_speed_of_a_polycrystal_in_km/s": 3.09, "Debye_mean_of_the_sound_speeds_in_km/s": 3.41, "highest_sound_speed_in_any_direction_in_km/s": 5.48, "lowest_sound_speed_in_any_direction_in_km/s": 2.58, "acoustic_impedance_of_a_polycrystal_in_MRayl": 34.9, "Debye_temperature_from_the_elastic_constants_in_K": 399, "least_lattice_thermal_conductivity_at_300_K_by_Cahill's_model_in_W/(m_K)": 0.88, "lattice_thermal_conductivity_at_300_K_by_Slack's_formula_in_W/(m_K)": 9.1}, "notes_on_the_results": {"notes": ["Sound, from the elastic constants by the DFT code's revPBE: in a polycrystal 5.22 km/s lengthwise and 3.09 in shear, from a bulk modulus of 97.4 GPa, a shear modulus of 63.9 GPa and a density of 6.69 g/cm³. Its acoustic impedance is 34.9 MRayl.", "The three waves' speeds in km/s are 5.19, 3.38 and 3.37 along a; 4.51, 3.37 and 3.37 along c. Over all directions they range from 2.58 to 5.48.", "Debye temperature: 399 K, from a mean speed of 3.41 km/s, which is over the single crystal's directions and weights the slowest waves most.", "Cahill's model gives 0.88 W/(m K) at 300 K for the conductivity that its lattice would have as a glass, which is roughly the least that it could have.", "Slack's formula gives 9.1 W/(m K) at 300 K, for 16 atoms in the primitive cell and a Grüneisen parameter of 1.41, which is only guessed from Poisson's ratio, 0.23. No scattering of phonons was calculated."]}, "run_times": {"this_calculation": ["revPBE relaxation in a fixed cell for the elastic constants, 4 runs (16 atoms, 1,210 k-points, 4 steps): 1.9 to 2.9 min each on 16 vCPUs, summing to 9.9 min."]}}